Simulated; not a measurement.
{"formula": "VMnAl", "space_group": "P4/nmm", "property": "optical response and colour of a metal", "method": {"name": "r²SCAN", "program": "dft", "known_error": "In our tests on 21 metals, its reflectance near 633 nm missed the measured one by 4 percentage points in the median, but by 19 to 28 in copper, TiN and AuAl₂, and in an earlier test by 38 in VN."}, "notes": ["The spectrum is that of independent particles, without local fields or spin–orbit coupling. The free electrons' damping isn't calculated, but taken as 0.1 eV. The transitions between bands are smeared by 0.1 eV, and their lifetimes, which would smooth peaks and dips, are left out.", "A reflectance is a flat surface's at normal incidence, and the colour is that of its mirror reflection in daylight. They and ε are means over polarisations. The film is free-standing and has that mean ε, and the sunlight is AM1.5G. The sphere is far smaller than the wavelength, and a value for a range is a mean over photon energy. The dip is the lowest clear local minimum from 390 to 750 nm, and its place is only rough.", "These are the figures of the magnetic order that is given, and can change much with that order. The plasma energy and colour can be far off if the moments are false.", "The lowest plasmon is taken as the first energy at which ε₁ rises through zero with an ε₂ under 2, or under 5 if that zero is sharp. The strongest peak of energy loss can lie far higher. Over 8 eV ε₁ often grazes zero, so the plasmon can be many eV wide, and another zero could have counted. Its energy hasn't been tested against measurement.", "The remaining notes are on the crystal's structure and ground state.", "r²SCAN can give a metal moments that are too large, or that the real one lacks, and can choose the wrong order.", "r²SCAN's large moments on V made several metals' volumes over 5% too large in our tests."], "caution": "The crystal's structure or ground state is in some doubt; see the notes after the results.", "values": {"unscreened_plasma_energy_of_free_electrons_eV": 3.68, "least_unscreened_plasma_energy_over_polarisations_eV": 2.34, "polarisation_of_plasmon_and_onset": "across c", "lowest_plasmon_eV": 16.86, "interband_onset_eV": null, "reflectance_percent": {"450 nm": 55, "550 nm": 53, "633 nm": 53, "650 nm": 52}, "permittivity_at_633_nm": {"ε1": 10, "ε2": 25}, "dip_in_reflectance": {"wavelength_nm": 650, "reflectance_percent": 52}, "interband_ε2": {"0.5 eV": 45, "0.75 eV": 42, "1 eV": 23, "1.25 eV": 23, "1.5 eV": 23, "2 eV": 25, "3 eV": 24, "5 eV": 10}, "colour_CIELAB": {"L*": 78, "a*": 1, "b*": -2, "C*": 2}, "sunlight_absorbed_by_an_opaque_piece_percent": 44, "daylight_through_a_10_nm_film_percent": 18, "width_of_hyperbolic_range_eV": 0.0, "absorption_of_a_small_sphere_in_water_um2_per_um3": {"400 to 700 nm": 9.5, "700 to 1350 nm": 4.6}, "mean_interband_ε2_from_800_to_2500_nm": 30}, "structure": {"origin_choice": 2, "cell": {"a": 3.096, "c": 8.715}, "sites": [["V", "2c", 0.25, 0.25, 0.0892], ["Mn", "2c", 0.25, 0.25, 0.7589], ["Al", "2c", 0.25, 0.25, 0.4068]], "relaxed_in": "r²SCAN", "starting_structure": "a calculated one from the Open Quantum Materials Database"}, "ground_state": {"method": "r²SCAN", "program": "dft", "energy_above_hull_meV_per_atom": 135, "magnetic_order": "antiferromagnetic"}, "notes_on_the_results": {"notes": ["The free electrons' plasma energy is 3.68 eV (4.2 across c and 2.3 along c). The plasmon is given for light polarised across c, where the crystal conducts best. That polarisation's ε₁ first rises through zero at 1.13 eV, but with an ε₂ of 22 that is too damped to count as a plasmon. The lowest zero that is sharp, or has little loss, is the plasmon at 16.86 eV.", "For light polarised across c, the ε₂ of the transitions between bands is already over 1 at 0.3 eV, the lowest energy that is looked at, so no onset is given. A clear window, in which it stays under 1 just above the plasmon, is looked for only where the plasmon lies under 5 eV.", "At 633 nm, depending on the polarisation, it reflects 51% across c and 55% along c, a contrast of 3 points by the unrounded values.", "The absorption of a small sphere of it in water has no strong, clear peak between 0.5 and 5 eV, but rises to 49 μm² per μm³ by 5 eV. The sphere's plasmon needs ε₁ near −3.5 and a small ε₂.", "From 0.32 eV to 1.12 eV, ε₁ is negative for one polarisation and positive for another, and that is the widest of several such stretches. But to count as hyperbolic it has to be larger in size than ε₂ in both, and no such range is 0.05 eV wide. Within that stretch it comes nearest at 0.40 eV, where ε is −78 + 98i across c and 18 + 21i along c.", "The remaining notes are on the crystal's structure and ground state.", "Another structure of this formula, one from OQMD in space group I4mm, lies 104 meV per atom below the crystal."]}, "run_times": {"this_property": ["r²SCAN single point with independent-particle optics (6 atoms, 968 k-points, 484-point k-mesh for the optics, 81 bands, k·p interpolation between the k-points, spin-polarised): 2.0 min on 4 vCPUs (AMD EPYC)."]}}